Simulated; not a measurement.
{"formula": "CoInF5", "space_group": "C2/c", "property": "refractive index and optical absorption", "method": {"name": "r²SCAN+U by independent particles, moved to HSE06's gap, without excitons, local fields, phonons or spin–orbit coupling", "program": "dft", "known_error": "We have no test on magnets, and in our tests on 54 other crystals with direct gaps over 1.2 eV, it missed the refractive index measured below the gap by 3% on average."}, "notes": ["In a magnet one shift for all transitions is crude, and those within an ion's own shell, which colour many such crystals, are missing.", "Spin–orbit coupling, which is left out, may change the gap and this spectrum.", "The onsets share the error of HSE06's gap. In our tests on 44 magnetic insulators of 3d metals, HSE06 missed the measured gap, mostly an edge of absorption, by 0.7 eV on average, and was usually too wide.", "The remaining notes are on the crystal's structure and ground state.", "In our tests on five chlorides and bromides, the gap in r²SCAN with a U was up to 1.5 eV too narrow. We have tested no fluoride, whose gap may be several eV too narrow.", "r²SCAN+U can choose the wrong magnetic order, or give one to a crystal that really has none."], "values": {"refractive_index_at_long_wavelengths": 1.51, "electronic_permittivity": 2.29, "refractive_index_at_589_nm": 1.53, "refractive_index_at_589_nm_by_polarisation": {"at 5° from c": 1.52, "along b": 1.52, "nearly perpendicular to the bc plane": 1.54}, "birefringence_at_long_wavelengths": 0.018, "birefringence_at_589_nm": 0.021, "abbe_number": 55, "onset_of_direct_absorption_at_1_per_μm_eV": 5.14, "onset_above_band_gap_eV": 1.37, "onset_of_direct_absorption_at_10_per_μm_eV": 6.33, "direct_absorption_at_589_nm_per_μm": 0, "efficiency_of_an_ideal_solar_cell_0.5_μm_thick_by_direct_absorption_percent": 0.0}, "structure": {"cell": {"a": 8.71, "b": 6.543, "c": 7.299, "beta": 113.6}, "sites": [["Co", "4a", 0, 0, 0], ["In", "4e", 0, 0.4513, 0.25], ["F", "4e", 0, 0.1237, 0.25], ["F", "8f", 0.015, 0.3152, 0.9618], ["F", "8f", 0.2469, 0.0408, 0.6348]], "relaxed_in": "r²SCAN+U (U = 2.3 eV on Co)", "starting_structure": "a calculated one from the Alexandria database"}, "ground_state": {"method": "r²SCAN+U", "program": "dft", "energy_above_hull_meV_per_atom": 32, "magnetic_order": "antiferromagnetic"}, "notes_on_the_results": {"notes": ["Every transition is moved up by 0.87 eV, which makes the least direct gap 3.81 eV, as in HSE06. The band gap in HSE06 is 3.78 eV, and without phonons nothing is absorbed between the two.", "The transition across r²SCAN+U's least direct gap is forbidden or nearly so: its Kane energy 2|p|²/m is under 0.01 eV. The first transition at that point whose mean Kane energy is 1 eV or more lies 2.65 eV higher.", "Direct absorption that is under 1 per μm, but can still matter in a thick piece, begins at the least direct gap of 3.81 eV.", "Some polarisation reaches 1 per μm at 4.91 eV, and at 5.43 eV all of them do, a spread of 0.52 eV. The first polarisation lies nearly perpendicular to the bc plane and the last at 19° from c, 87° apart.", "Up to 11 eV, the mean ε₂, smoothed, has peaks of 1.2 at 8.0 eV and 1.3 at 9.9 eV."]}, "run_times": {"this_property": ["HSE06 single point with band energies (28 atoms, 24 k-points, bands at 4 k-points, spin-polarised): 2.0 min on 16 vCPUs (AMD EPYC).", "r²SCAN+U single point with independent-particle optics, 2 runs (28 atoms, 128 k-points, spin-polarised): 1.8 min (1 k-point for the optics, 64 empty bands) and 58 min (103 empty bands) on 16 vCPUs (AMD EPYC).", "Together these used 17 vCPU-hours."]}}